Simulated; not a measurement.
{"formula": "LaNi2Pt", "space_group": "R-3m", "property": "plasma frequency and Fermi velocity", "method": {"name": "r²SCAN", "program": "The DFT code and BoltzTraP2 26.3.1", "known_error": "In our tests on 28 metals, its plasma frequencies missed the measured ones by 13% in the median and were mostly too high, most of all in the magnets Fe and FeSn, at 1.7 and 2.6 times the measured."}, "notes": ["BoltzTraP2 interpolated the bands from 2128 irreducible k-points. The sums over the Fermi surface are at 300 K, without spin–orbit coupling. The plasma frequency is Drude's, unscreened. All electrons are taken to have one mean free path λ, which isn't calculated. Correlations that make electrons heavier are left out.", "These are the figures of the magnetic order that is given, and can change much with that order."], "caution": "The crystal's structure or ground state is in some doubt; see the notes after the results.", "structure": {"cell": {"a": 5.184, "c": 25.697}, "sites": [["La", "3a", 0, 0, 0], ["La", "6c", 0, 0, 0.1369], ["Ni", "18h", 0.1649, 0.8351, 0.2511], ["Pt", "3b", 0, 0, 0.5], ["Pt", "6c", 0, 0, 0.3327]], "relaxed_in": "r²SCAN", "starting_structure": "a calculated one from the Open Quantum Materials Database"}, "values": {"plasma_frequency_eV": 2.33, "rms_fermi_velocity_1e5_m_per_s": 2.21, "resistivity_times_mean_free_path_1e-16_ohm_m2": 23.0, "lowest_plasma_frequency_eV": 2.28, "highest_plasma_frequency_eV": 2.42, "resistivity_times_mean_free_path_along_best_axis_1e-16_ohm_m2": 21.6, "resistivity_times_mean_free_path_along_worst_axis_1e-16_ohm_m2": 23.9, "spin_polarisation_of_current_percent": 15}, "ground_state": {"method": "r²SCAN", "program": "dft", "energy_above_hull_meV_per_atom": 112, "magnetic_order": "ferromagnetic"}, "notes_on_the_results": {"notes": ["The plasma frequency is 2.28 eV in the ab plane and 2.42 along c, with a root mean square of 2.33.", "The resistivity times λ is 23.9 × 10⁻¹⁶ Ω m² in the ab plane and 21.6 along c, with a harmonic mean of 23.0.", "The mean plasma frequency is 1.77 eV for the majority spin and 1.51 eV for the minority spin, which add in squares. In these sums the two spins have 0.21 and 0.50 states per eV and atom, with root-mean-square velocities of 3.09 and 1.71 × 10⁵ m/s. With one relaxation time, the current's spin polarisation is 15%, in favour of the majority spin.", "The remaining notes are on the crystal's structure and ground state.", "DFT often gives a metal weak moments that the real one lacks, so this one's may not be real."]}, "run_times": {"this_property": ["r²SCAN single point with band energies, 15 runs (12 atoms, 512 k-points, spin-polarised): from 18 s (bands at 132 k-points) to 1.9 min (bands at 320 k-points) on 16 vCPUs, summing to 18 min.", "BoltzTraP2, band interpolation and Boltzmann transport, 5 runs (12 atoms, 17 bands): from 4 s (48 irreducible k-points) to 30 s (2,128 irreducible k-points) on 4 vCPUs (Intel Xeon), summing to 51 s.", "Together these used 4.7 vCPU-hours."]}}